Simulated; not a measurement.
{"formula": "Cu2ZnGeSe4", "space_group": "I-42m", "property": "relaxed structure and ground state", "method": {"name": "r²SCAN+D3", "program": "dft", "in_general": "The crystal is relaxed with density functional theory in a plane-wave PAW code, using r²SCAN+D3, with spin. That is r²SCAN, a meta-GGA functional, with the D3(BJ) correction for dispersion forces. DFT starts from a learned potential's guess (PET-MAD or PET-OMat) where that lies near the starting structure, and from the starting structure too where the guess goes far. A few collinear magnetic orders are tried wherever a moment survives, and the relaxation keeps the starting symmetry unless such an order lowers it. All this is at 0 K, for perfectly ordered crystals, without zero-point energy, spin–orbit coupling or a Hubbard U. D3 adds an attraction between pairs of atoms, whose strength goes by their elements and their numbers of neighbours. It is used with Becke–Johnson damping and without its three-body term. D4 has one, but its pair terms differ too, since they depend on charges and have other fitted numbers. In the binding between layers, chains or molecules, that difference outweighed the triples in about half of 38 crystals that we compared. For some elements the pairs' strength can change abruptly with the number of neighbours, which put steps of up to 75 meV per atom in the energies of their measured crystals as we scaled the cells. Such steps turned up with Cr, Mn, Fe, Co, Ni, Ge, Mo, Tc, Ru, Pd, In, Sn, W, Re, Tl and Pb, though seldom with some of them."}, "notes": ["The dispersion term of r²SCAN+D3 can change abruptly with an atom's number of neighbours. As we scaled measured crystals' cells, this put steps of up to 5 meV per atom in the energies of some with Ge. We didn't check this crystal or its elements' references for such a step. One could make its cell and energy wrong."], "values": {"volume_Å3_per_atom": 21.39, "density_g_per_cm3": 5.64, "formation_energy_eV_per_atom": -0.412, "band_gap_eV": 0.15, "least_direct_gap_eV": 0.15, "magnetic_order": "none"}, "structure": {"cell": {"a": 5.545, "c": 11.129}, "sites": [["Cu", "4d", 0, 0.5, 0.25], ["Zn", "2a", 0, 0, 0], ["Ge", "2b", 0, 0, 0.5], ["Se", "8i", 0.2453, 0.2453, 0.3709]], "relaxed_in": "r²SCAN+D3", "starting_structure": "a calculated one from the Materials Project", "before_relaxation": {"space_group": "I-42m", "cell": {"a": 5.653, "c": 11.291}, "sites": [["Cu", "4d", 0, 0.5, 0.25], ["Zn", "2a", 0, 0, 0], ["Ge", "2b", 0, 0, 0.5], ["Se", "8i", 0.2456, 0.2456, 0.3699]]}}, "notes_on_the_results": {"notes": ["Relaxed Cu₂ZnGeSe₄: space group I-42m, 8 atoms in the primitive cell, 21.39 Å³ per atom, 5.64 g/cm³", "Neighbours: Cu has 4 Se at 2.38 Å [CuSe₄ tetrahedron]. Zn has 4 Se at 2.46 Å [ZnSe₄ tetrahedron]. Ge has 4 Se at 2.40 Å [GeSe₄ tetrahedron]. Se has 2 Cu at 2.38 Å, 1 Ge at 2.40 Å and 1 Zn at 2.46 Å. The shortest Cu–Cu distance is 3.92 Å, Zn–Ge 3.92 Å, Cu–Zn 3.93 Å and Cu–Ge 3.93 Å.", "Formation energy: −0.412 eV per atom, from fcc Cu (space group Fm-3m), hcp Zn (space group P6_3/mmc), Ge (space group Fd-3m) and trigonal Se (space group P3_121).", "Magnetism: no moments survive from a start with parallel spins.", "Band gap (r²SCAN+D3): 0.15 eV, direct, at Γ."]}, "run_times": {"this_calculation": ["r²SCAN+D3 single point, 5 runs (8 atoms): from 5 s (75 k-points, light settings) to 17 s (245 k-points) on 4 vCPUs, summing to 63 s.", "r²SCAN+D3 relaxation (8 atoms, 245 k-points, 6 steps): 32 s on 4 vCPUs (Intel Xeon).", "r²SCAN+D3 single point with band energies, 3 runs (8 atoms, 147 k-points): from 8 s (bands at 3 k-points) to 19 s (bands at 90 k-points) on 4 vCPUs (AMD EPYC), summing to 36 s.", "s-dftd3, D3 dispersion energies at several volumes (8 atoms): 1 s on 4 vCPUs (AMD EPYC).", "Together these used 8.8 vCPU-minutes."]}}